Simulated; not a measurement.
{"formula": "Nb2Se9", "space_group": "P-1", "property": "point defect", "of": {"defect": "N on Se's site", "site": ["Se", "2i", 0.0759, 0.8405, 0.1747]}, "method": {"name": "HSE06 supercell at one k-point, with the atoms held where r²SCAN+rVV10 left them after a search in PBEsol, and corrected for its size", "program": "VASP 6.6.1, with our DFT code for the band gap and the permittivities, and pydefect 0.10.1 for the correction", "known_error": "Only two deep acceptors' levels were checked, which were 0.06 and 0.13 eV deeper than measured."}, "notes": ["Only the nearest neighbours are listed, so longer bonds may be left out."], "caution": "The crystal's structure or ground state is in some doubt; see the notes after the results.", "values": {"host_band_gap_eV": 1.48, "stable_charges": [1, 0, -1], "transition_levels": [{"charges": "+1/0", "above_valence_band_eV": 0.41, "below_conduction_band_eV": 1.07}, {"charges": "0/-1", "above_valence_band_eV": 1.12, "below_conduction_band_eV": 0.36}]}, "structure": {"cell": {"a": 8.213, "b": 8.351, "c": 8.464, "alpha": 98.83, "beta": 94.66, "gamma": 91.96}, "sites": [["Nb", "2i", 0.0838, 0.1375, 0.1023], ["Nb", "2i", 0.4109, 0.4022, 0.3626], ["Se", "2i", 0.0515, 0.5936, 0.7793], ["Se", "2i", 0.0759, 0.8405, 0.1747], ["Se", "2i", 0.1089, 0.2878, 0.4146], ["Se", "2i", 0.1666, 0.0258, 0.8104], ["Se", "2i", 0.2303, 0.4265, 0.0884], ["Se", "2i", 0.311, 0.6824, 0.5046], ["Se", "2i", 0.4046, 0.0954, 0.1913], ["Se", "2i", 0.4646, 0.3039, 0.6445], ["Se", "2i", 0.4734, 0.6889, 0.917]], "relaxed_in": "r²SCAN+rVV10", "starting_structure": "a calculated one from the Materials Project"}, "ground_state": {"method": "r²SCAN+rVV10", "program": "our DFT code", "energy_above_hull_meV_per_atom": 0, "magnetic_order": "none"}, "notes_on_the_results": {"notes": ["Charges from +1 to −1 were calculated, in a supercell of 66 atoms whose images lie 11.9 Å apart. There, at one mean-value k-point, away from Γ, VASP relaxed nine defect structures with PBEsol, and then, with r²SCAN+rVV10, the best at each charge that the defect held. A relaxation stops, often at its first step in the second functional, once it is predicted to gain under 4 meV more in the first or 8 meV in the second, and that gain is counted. One that runs out of steps may have up to 50 meV left. The size correction (after Kumagai and Oba) uses a static permittivity of 7 to 22 by axis. Of three sites it is on the one that is lowest at a charge of −1, by 0.05 and 0.24 eV in PBEsol. Its other charges were started only there, and on another site its levels may differ. Of the nine sites that Se has, only three were calculated.", "VASP then ran HSE06 on three of the defect's structures and on the perfect cell, with the atoms held. Those are the states that were stable in r²SCAN or might become so, and the hybrid hasn't tested any other charge. The valence-band top is the perfect cell's highest level, moved by r²SCAN's step from its k-point to the true top, and the gap of 1.5 eV is HSE06's by our DFT code.", "As the Fermi level rises through the gap, the defect's charge goes from +1 to 0, then −1. (+1/0) lies 0.41 eV above the valence-band top and 1.07 eV below the conduction-band bottom. (0/−1) lies 1.12 eV above the valence-band top and 0.36 eV below the conduction-band bottom.", "Counting from the valence-band top, the study from r²SCAN+rVV10's energies, in the same gap, has (+1/0) at 0.43 eV; (0/−1) at 1.04 eV.", "At a charge of −1, it has 1 Se at 1.85 Å and 2 Nb at 2.12 to 2.15 Å, where Se had 1 Se at 2.32 Å and 2 Nb at 2.64 Å, and lies 0.6 Å off the site. At a charge of 0, with one unpaired electron and 83% of the atoms' spin on two Nb, it has 1 Se at 1.87 Å and 2 Nb at 2.08 to 2.11 Å, where Se had 1 Se at 2.32 Å and 2 Nb at 2.64 Å, and lies 0.7 Å off the site. At a charge of +1, it has 1 Se at 1.90 Å and 2 Nb at 2.02 to 2.06 Å, where Se had 1 Se at 2.32 Å and 2 Nb at 2.64 Å, and lies 0.9 Å off the site.", "The remaining notes are on the crystal's structure and ground state.", "At its size, the gap in r²SCAN+rVV10 is typically 20 to 40% too narrow, by our tests, and can be under half the real one."]}, "run_times": {"this_property": ["Our DFT code, r²SCAN single point, 2 runs (22 atoms): 9 s (3×3×3 k-mesh) and 18 s (80 k-points) on 16 vCPUs (AMD EPYC).", "Our DFT code, r²SCAN single point with band energies, 4 runs (22 atoms): from 10 s (36 k-points, bands at 4 k-points) to 52 s (48 k-points, bands at 151 k-points) on 16 vCPUs (AMD EPYC), summing to 1.9 min.", "Our DFT code, HSE06 single point with band energies (22 atoms, 24 k-points, bands at 3 k-points): 6.0 min on 32 vCPUs (AMD EPYC).", "Our DFT code, r²SCAN DFPT Γ-point phonons, permittivity and Born charges with their ground state (22 atoms, 48 k-points, further k-points of its own for the field's response): 6.9 min on 16 vCPUs (AMD EPYC).", "pydefect, finite-size charge corrections, 10 runs: 2 to 4 s each on 4 vCPUs (AMD EPYC), summing to 25 s.", "Its runs, timed or not, include those on the perfect crystal, and the semilocal search for the defect's structures."]}}